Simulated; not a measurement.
{"subject": "Segregation of Si in place of Co to the Σ3 (112)[1-10] symmetric tilt boundary of CoSi2 (fluorite)", "series": ["Guests in place of Co at the Σ3 (112)[1-10] symmetric tilt boundary of CoSi2 (fluorite), in which the guest changes", "Si in place of Co at the grain boundaries of CoSi2 (fluorite), in which the boundary changes"], "method": "Plane-wave PAW r²SCAN in our DFT code, at a cutoff of 510 eV, with no spin–orbit coupling, zero-point energy or entropy. The periodic cell has 198 sites and one guest for every 1.04 nm² of the boundary, 9.2 Å from its images. Its size is fixed, and its second boundary, whose atoms are held, is 12.1 Å away. The learned potential PET-MAD proposed forms at the boundary from 53 starts. r²SCAN relaxed 6 of those forms, mostly the likeliest to be lowest. The perfect crystal, in a cell of 96 sites, was searched likewise. A guest beside a vacancy wasn't tried, and a large one may lie lower there. Relaxations ran to 0.015 eV/Å, looser than the program's default, on 4 k-points with a Gaussian smearing of 0.25 eV. Each energy is a single point on 24 k-points, at a smearing of 0.15 eV, with a search for lower electronic states, extrapolated to no smearing. In those the program solves a few k-points and interpolates to the rest, which isn't its default, and the search's trials take a coarser mesh. The other cells' meshes are about as dense. The other methods are such single points on r²SCAN's lowest structures, scaled to their own volume of CoSi2: PBEsol (390 eV, lengths × 0.9993) and RPBE (390 eV, lengths × 1.0144). Neighbours are an element's atoms up to 1.25 times as far as its nearest. A segregation energy is a form's energy less that of the guest's lowest form in the perfect crystal, so a negative one means that the boundary binds it. Whether the guest would dissolve or precipitate isn't tested.", "known_errors": "In our tests on 6 cases in conducting compounds, twice the area moved the lowest segregation energy by 0.03 eV on average (3% of the mean size, and at most 0.05 eV), and the change in the work of separation by 0.02 eV on average (2% of the mean size, and at most 0.03 eV). Harder searches on other potentials found a form over 0.05 eV lower, in the bulk or at the boundary, in 1 of 20 random cases, and on the faces in 1 of 20. The wider cells were of NiAl, RuAl and TiN, the searches were in those, ZrN and TaN, and neither had a silicide or an antisite. ", "lab_check": "Too few measurements could be compared to pass or fail our segregation energies in conducting compounds. Against the only one, a loosely measured free energy in NiAl, r²SCAN bound the guest too strongly, by 438% of the measured size.", "clean_boundary": {"method": "r²SCAN", "crystal": "fluorite", "sigma": 3, "disorientation_deg": 60.0, "energy_J_m2": 0.712, "excess_volume_A": 0.14, "work_of_separation_J_m2": 3.52, "roomiest_hole_radius_A": 2.33, "roomiest_hole_radius_in_the_bulk_A": 2.3, "repeat_in_coincidence_cells": 1, "found_by": "A search of 869 trials on interatomic potentials, ranked by the learned PET-MAD, varied the grains' slide, the boundary's number of atoms and its repeat, at the crystal's composition. r²SCAN relaxed the lowest candidates, and this is the lowest of those that ended soundly, or the simplest that ties with it."}, "in_the_perfect_crystal": [{"form": "in place of Co", "r²SCAN": {"site_without_the_guest": {"neighbours": "8 Si at a mean 2.30 Å", "Voronoi_volume_A3": 10.6}, "guest_to_neighbours_A": {"Si": [2.45, 2.45, 2.45, 2.45, 2.45, 2.45, 2.45, 2.45]}, "guest_Voronoi_volume_A3": 12.7, "largest_move_of_the_host_A": 0.15, "guest_Bader_charge_e": -0.8}}], "at_the_boundary": [{"form": "in place of Co, 1.1 Å from the plane", "such_places_per_nm2": 2.89, "r²SCAN": {"site_without_the_guest": {"neighbours": "7 Si at a mean 2.29 Å and 1 Co at a mean 2.41 Å", "Voronoi_volume_A3": 10.6}, "guest_to_neighbours_A": {"Co": [2.26], "Si": [2.4, 2.4, 2.44, 2.44, 2.44, 2.44, 2.49]}, "guest_Voronoi_volume_A3": 12.2, "largest_move_of_the_host_A": 0.3, "guest_Bader_charge_e": -0.37, "segregation_energy_eV": -0.46}}, {"form": "in place of Co, 1.2 Å from the plane", "such_places_per_nm2": 2.89, "r²SCAN": {"site_without_the_guest": {"neighbours": "8 Si at a mean 2.38 Å and 1 Co at a mean 2.41 Å", "Voronoi_volume_A3": 11.1}, "guest_to_neighbours_A": {"Co": [2.23], "Si": [2.43, 2.45, 2.45, 2.51, 2.51, 2.53, 2.59, 2.96]}, "guest_Voronoi_volume_A3": 13.0, "largest_move_of_the_host_A": 0.31, "guest_Bader_charge_e": -0.27, "segregation_energy_eV": -0.11}}, {"form": "in place of Co, on the plane (the roomiest site)", "such_places_per_nm2": 2.89, "r²SCAN": {"site_without_the_guest": {"neighbours": "8 Si at a mean 2.38 Å", "Voronoi_volume_A3": 12.4}, "guest_to_neighbours_A": {"Si": [2.43, 2.48, 2.49, 2.53, 2.54, 2.55, 2.56, 2.57]}, "guest_Voronoi_volume_A3": 14.5, "largest_move_of_the_host_A": 0.22, "guest_Bader_charge_e": -0.61, "segregation_energy_eV": 0.37}}, {"form": "in place of Co, 2.0 Å from the plane", "such_places_per_nm2": 2.89, "r²SCAN": {"site_without_the_guest": {"neighbours": "8 Si at a mean 2.32 Å", "Voronoi_volume_A3": 10.8}, "guest_to_neighbours_A": {"Si": [2.41, 2.41, 2.5, 2.54, 2.54, 2.55, 2.58, 2.67]}, "guest_Voronoi_volume_A3": 14.0, "largest_move_of_the_host_A": 0.58, "guest_Bader_charge_e": -0.45, "segregation_energy_eV": 0.49}}, {"form": "in place of Co, 3.2 Å from the plane", "such_places_per_nm2": 2.89, "r²SCAN": {"site_without_the_guest": {"neighbours": "8 Si at a mean 2.30 Å", "Voronoi_volume_A3": 10.5}, "guest_to_neighbours_A": {"Si": [2.37, 2.43, 2.43, 2.46, 2.46, 2.48, 2.48, 2.48]}, "guest_Voronoi_volume_A3": 12.7, "largest_move_of_the_host_A": 0.18, "guest_Bader_charge_e": -0.76, "segregation_energy_eV": 0.52}}, {"form": "in place of Co, 3.5 Å from the plane (the tightest site)", "such_places_per_nm2": 2.89, "r²SCAN": {"site_without_the_guest": {"neighbours": "8 Si at a mean 2.29 Å", "Voronoi_volume_A3": 10.4}, "guest_to_neighbours_A": {"Si": [2.44, 2.44, 2.44, 2.45, 2.45, 2.45, 2.46, 2.46]}, "guest_Voronoi_volume_A3": 12.7, "largest_move_of_the_host_A": 0.23, "guest_Bader_charge_e": -0.76, "segregation_energy_eV": 0.56}}], "lowest_form": {"segregation_energy_eV": {"r²SCAN": -0.46, "PBEsol": -0.52, "RPBE": -0.46}, "agreement": "The methods agree on the sign. In r²SCAN, PBEsol and RPBE the boundary binds the guest. They span 0.06 eV, or 12% of the largest.", "second_code": "On the same structures and the relaxations' k-points, VASP's r²SCAN differs from our DFT code's by -0.005 eV, or 1.1% of the value."}, "cohesion": {"method": "The cell is parted at the weakest cut that was found for the clean boundary (others may be as weak) by 13 Å of vacuum, with a dipole correction, and relaxed. The change in the work of separation is the guest's energy on the faces less that in its lowest form at the boundary (Rice and Wang's measure), so a positive one strengthens it and a negative one embrittles it. This is ideal brittle parting, with no plasticity, and it matters only as far as the guest gathers there. r²SCAN relaxed 3 of the potential's forms on the faces.", "lab_check": "Too few measurements could be compared to pass or fail our changes to cohesion in conducting compounds. r²SCAN had the right sign for 0 of 2 guests that mechanical tests find to strengthen NiAl's boundaries, or for 2 of 2 with the guest left where the cut finds it. No other compound was checked.", "doubts": ["Some of these results are doubtful; see the notes after them."], "with_the_guest_in_its_lowest_form_on_or_just_under_either_face": {"form": "in place of Co, 0.3 Å beyond the outermost plane of a face that ends in Co and Si", "r²SCAN": {"site_without_the_guest": {"neighbours": "4 Si at a mean 2.24 Å"}, "guest_off_that_site_A": 0.36, "guest_to_neighbours_A": {"Si": [2.46, 2.47, 2.47, 2.54]}, "largest_move_of_the_host_A": 0.13, "guest_Bader_charge_e": -0.1, "change_in_work_function_eV": 0.21, "segregation_energy_eV": -2.05}, "change_in_work_of_separation_eV_per_guest": {"r²SCAN": -1.59, "PBEsol": -1.51, "RPBE": -1.3}, "at_this_coverage": {"r²SCAN": {"J_m2": -0.25, "percent_of_the_clean_work": -7.0}}, "agreement": "The methods agree on the sign. In r²SCAN, PBEsol and RPBE it lowers the work of separation of the boundary. They span 0.29 eV, or 18% of the largest."}, "with_the_guest_left_where_that_cut_finds_it": "the same form", "notes_on_the_results": {"doubts": ["So its faces are metastable, and the value of a guest that disturbs them is unsure by up to about 0.9 eV."]}}, "structure": {"about": "The lowest form at the boundary, relaxed in r²SCAN, in Å, from the guest outwards. The boundary is normal to z.", "cell": [[11.276, 0.0, 0.0], [0.0, 9.207, 0.0], [0.0, 0.0, 24.144]], "atoms": "Si 0.00 0.00 0.00; Co 0.00 0.42 -2.22; Si -1.97 0.76 1.14; Si 1.97 0.76 1.14; Si 0.00 2.43 -0.13; Si 0.00 -2.44 0.05; Si 1.97 -0.51 -1.35; Si -1.97 -0.51 -1.35; Si 0.00 -0.91 2.31; Si 0.00 -1.95 -2.41; Co 1.89 -2.82 -1.22; Co -1.90 -2.82 -1.22; Co 1.89 3.05 0.88; Co -1.89 3.05 0.89; Si 0.00 2.74 -2.49; Co 1.87 -0.08 3.23; Co -1.87 -0.07 3.23; Co -3.74 -0.05 0.06; Co 3.74 -0.05 0.06; Co 0.00 -3.16 2.15; Si -1.89 1.19 -3.41; Si 1.89 1.19 -3.41; Si 0.00 3.76 2.11; Si 1.88 2.25 3.16; Si -1.88 2.26 3.16; Si 3.77 2.23 -0.13; Si -3.77 2.23 -0.13; Si -1.90 -3.84 0.98; Si 1.90 -3.84 0.98; Si 0.00 0.68 4.35; Si -3.77 -0.85 2.17; Si 3.77 -0.85 2.17; Si 3.78 -2.36 0.07; Si -3.78 -2.36 0.07; Si -1.90 -2.41 3.26; Si 1.90 -2.41 3.26; Co 3.80 0.43 -2.34; Co -3.81 0.43 -2.34; Si 0.00 -0.29 -4.49; Si 1.90 4.03 -1.18; Si -1.90 4.03 -1.18; Si -3.79 -1.94 -2.43; Si 3.79 -1.94 -2.43; Co 0.00 2.98 4.25; Si -1.88 -3.37 -3.49; Si 1.89 -3.37 -3.49; Co 0.00 -2.59 -4.55; Co 1.88 3.54 -3.40; Co -1.88 3.54 -3.40; Si -3.76 2.73 -2.49; Si 3.76 2.73 -2.49; Co -3.77 -3.18 2.14; Co 3.77 -3.18 2.14; Si 3.77 3.74 2.09; Si -3.77 3.74 2.09; Si -3.76 0.66 4.32; Si 3.76 0.66 4.32; Si -1.88 -0.87 5.40; Si 1.88 -0.87 5.40; Si -5.64 0.69 1.10; Si -5.64 -0.53 -1.21; Si 0.00 -3.93 4.31; Co -1.87 0.49 -5.57; Si -3.76 -0.28 -4.53; Co 1.87 0.49 -5.57; Si 3.77 -0.28 -4.53; Si -1.87 -1.81 -5.65; Si 1.87 -1.81 -5.65; Si 0.00 4.32 -4.54; Co -3.76 2.97 4.25; Co 3.76 2.97 4.25; Co -5.64 -2.89 -1.24; Co 5.64 3.02 0.90; Co -3.76 -2.59 -4.58; Co 3.76 -2.59 -4.58; Co 0.00 -0.13 6.50; Co -5.64 -0.08 3.25; Si -1.87 2.79 -5.61; Si 1.88 2.79 -5.60; Co -1.88 -3.18 5.42; Co 1.88 -3.18 5.42; Si -5.64 1.21 -3.46; Si 0.00 2.18 6.43; Si -1.88 3.73 5.35; Si 1.88 3.73 5.35; Si 0.00 1.27 -6.67; Si -5.64 2.23 3.15; Si -5.64 -3.86 0.97; Si -5.64 -2.39 3.25; Si 0.00 -2.42 6.51; Si -3.76 -3.94 4.31; Si 3.77 -3.94 4.31; Si -5.64 3.95 -1.15; Si -3.75 4.32 -4.54; Si 3.75 4.32 -4.54; Si -5.64 -3.35 -3.53; Co 5.64 3.58 -3.38; Co -3.75 -0.13 6.49; Co 3.76 -0.13 6.49; Si 0.00 -3.33 -6.74; Co 0.00 3.57 -6.68; Si -3.76 2.17 6.42; Si 3.76 2.17 6.42; Si -3.75 1.27 -6.67; Si 3.75 1.27 -6.67; Si -1.88 0.65 7.57; Si 1.88 0.65 7.57; Si -5.64 -0.88 5.40; Si -3.76 -2.42 6.51; Si 3.76 -2.42 6.51; Co -5.64 0.50 -5.61; Si -1.87 -0.26 -7.76; Si 1.88 -0.26 -7.76; Si -5.64 -1.80 -5.66; Co -1.88 2.94 7.51; Co 1.89 2.94 7.51; Si -3.75 -3.33 -6.75; Si 3.76 -3.33 -6.75; Si -5.64 2.80 -5.60; Co -5.64 -3.18 5.42; Co -1.87 -2.55 -7.84; Co 1.88 -2.55 -7.84; Co -3.75 3.57 -6.68; Co 3.76 3.57 -6.68; Si -5.64 3.73 5.34; Si 0.00 -0.83 8.65; Si -1.87 -3.96 7.55; Si 1.88 -3.96 7.55; Co 0.00 0.51 -8.84; Si -1.88 4.35 -7.77; Si 1.88 4.35 -7.77; Si 0.00 -1.80 -8.93; Si 0.00 2.82 -8.85; Co 0.00 -3.23 8.73; Si 0.01 3.71 8.54; Si -5.64 0.64 7.56; Si -3.75 -0.83 8.65; Si 3.76 -0.83 8.65; Si -5.63 -0.26 -7.78; Co -3.75 0.51 -8.84; Co 3.76 0.51 -8.84; Co -5.63 2.94 7.51; Si -3.75 -1.80 -8.93; Si 3.76 -1.80 -8.93; Co -1.87 -0.07 9.77; Co 1.88 -0.07 9.77; Co -5.63 -2.56 -7.84; Si -3.76 2.82 -8.85; Si 3.76 2.82 -8.85; Co -3.75 -3.22 8.73; Co 3.76 -3.22 8.73; Si -3.75 3.71 8.54; Si 3.76 3.71 8.54; Si -1.87 -2.36 9.58; Si 1.88 -2.36 9.58; Si -1.87 2.30 9.68; Si 1.88 2.30 9.68; Si -1.87 1.30 -9.92; Si 1.88 1.30 -9.92; Si -5.63 -3.96 7.55; Si -5.64 4.34 -7.77; Si -1.88 -3.29 -10.00; Si 1.88 -3.29 -10.00; Co -1.88 3.63 -9.94; Co 1.88 3.63 -9.94; Si 0.00 0.91 10.81; Si 0.00 -0.24 -10.98; Co -5.63 -0.07 9.77; Co 0.00 3.29 10.82; Si -5.63 -2.36 9.58; Si -5.63 2.30 9.68; Co 0.00 -2.56 -11.19; Si -5.63 1.30 -9.91; Si -3.75 0.91 10.81; Si 3.76 0.91 10.81; Si 0.00 -3.52 10.96; Si -3.75 -0.24 -10.98; Si 3.76 -0.24 -10.98; Si 0.00 4.31 -11.09; Co -3.75 3.29 10.82; Co 3.76 3.29 10.82; Si -5.63 -3.29 -10.00; Co -5.63 3.63 -9.94; Co -3.75 -2.56 -11.19; Co 3.76 -2.56 -11.19; Si -3.75 -3.52 10.96; Si 3.76 -3.52 10.96; Co -1.87 0.54 -12.04; Co 1.88 0.54 -12.04; Si -1.87 -1.74 11.93; Si 1.88 -1.74 11.93; Si -3.75 4.31 -11.09; Si 3.76 4.31 -11.09; Si -1.87 2.85 -12.01; Si 1.88 2.85 -12.01; Co -5.63 0.54 -12.04; Si -5.63 -1.74 11.93; Si -5.63 2.85 -12.01"}, "run_times": ["relaxations with the learned potential PET-MAD, which propose the guest's sites, 3 runs (96 to 198 atoms): 52 to 675 s each on 16 vCPUs (AMD EPYC, Intel Xeon).", "r²SCAN relaxation in our DFT code, 11 runs (96 to 198 atoms): 70 to 445 s each on 8 vCPUs (AMD EPYC, Intel Xeon).", "r²SCAN single point, with a search for lower electronic states, in our DFT code, 2 runs (96 atoms): 462 to 477 s each on 8 vCPUs (AMD EPYC).", "PBEsol stresses of the perfect crystal, for its lattice, in our DFT code (3 atoms): 6 s on 16 vCPUs (AMD EPYC).", "PBEsol single point, with a search for lower electronic states, in our DFT code, 2 runs (96 atoms): 176 to 182 s each on 8 vCPUs (AMD EPYC).", "RPBE stresses of the perfect crystal, for its lattice, in our DFT code (3 atoms): 6 s on 16 vCPUs (AMD EPYC).", "RPBE single point, with a search for lower electronic states, in our DFT code, 2 runs (96 atoms): 163 to 236 s each on 8 vCPUs (AMD EPYC).", "r²SCAN single point, with a search for lower electronic states, in our DFT code, 7 runs (198 atoms): 947 to 1,302 s each on 16 vCPUs (AMD EPYC, Intel Xeon).", "PBEsol single point, with a search for lower electronic states, in our DFT code, 4 runs (198 atoms): 26 to 40 s each on one H200.", "RPBE single point, with a search for lower electronic states, in our DFT code, 4 runs (198 atoms): 25 to 45 s each on one H200.", "r²SCAN relaxation in our DFT code, 2 runs (198 atoms): 17 to 18 s each on one H200.", "r²SCAN relaxation in our DFT code, 5 runs (198 atoms): 322 to 712 s each on 16 vCPUs (AMD EPYC, Intel Xeon).", "r²SCAN single point, with a search for lower electronic states, in our DFT code, 2 runs (198 atoms): 78 to 190 s each on one H200."]}